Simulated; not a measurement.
{"formula": "Ca5Cd3", "space_group": "P4/mmm", "property": "Bader charges", "method": {"name": "r²SCAN, with Bader's analysis of the density", "program": "our DFT code", "known_error": "In our tests on over 100 crystals, our DFT code's and VASP's mean charges of an element differed by 0.01 e in the median, and by about 0.3 e at most, in perchlorates, where our DFT code's match a calculation with all the electrons."}, "notes": ["Sites are numbered by element in the order of the structure's list, and are given only where an element's atoms differ by 0.05 e or more.", "A Bader charge is not an oxidation state: in a salt it's usually smaller, and in an alloy it also counts how the atoms share the space.", "Our own script averages the atoms' charges, and gives any maximum of the density on a bond between two like atoms of a non-metal or metalloid to those atoms.", "Electrons between the atoms, as in an electride, count as an atom's unless the density has a maximum there."], "structure": {"cell": {"a": 3.846, "c": 17.116}, "sites": [["Ca", "1a", 0, 0, 0], ["Ca", "2g", 0, 0, 0.2184], ["Ca", "2h", 0.5, 0.5, 0.3909], ["Cd", "1b", 0, 0, 0.5], ["Cd", "2h", 0.5, 0.5, 0.1119]], "relaxed_in": "r²SCAN", "starting_structure": "a calculated one from the Alexandria database"}, "values": {"mean_charges_e": {"Ca": 1.19, "Cd": -1.99}, "charges_of_unlike_sites_e": {"Ca1": 1.31, "Ca2": 1.17, "Ca3": 1.16, "Cd1": -2.25, "Cd2": -1.86}, "mean_basin_volumes_Å3": {"Ca": 19.4, "Cd": 52.1}}, "ground_state": {"method": "r²SCAN", "program": "our DFT code", "energy_above_hull_meV_per_atom": 3, "magnetic_order": "none"}, "run_times": {"this_property": ["Our DFT code, r²SCAN single point with Bader charges (8 atoms, 324 k-points): 13 s on 4 vCPUs (Intel Xeon)."]}}